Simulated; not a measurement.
{"formula": "BiNiO4", "space_group": "I4_1md", "property": "refractive index and optical absorption", "method": {"name": "r²SCAN+U by independent particles, moved to HSE06's gap, without excitons, local fields, phonons or spin–orbit coupling", "program": "dft", "known_error": "We have no test on magnets, and in our tests on 54 other crystals with direct gaps over 1.2 eV, it missed the refractive index measured below the gap by 3% on average."}, "notes": ["HSE06 can hold up moments and open a false gap in a compound that is really a metal, as many with one d electron or a mixed valence are.", "The onsets share the error of HSE06's gap. In our tests on 44 magnetic insulators of 3d metals, HSE06 missed the measured gap, mostly an edge of absorption, by 0.7 eV on average, and was usually too wide.", "The remaining notes are on the crystal's structure and ground state.", "In our tests on oxides, the gap in r²SCAN with a U missed measured ones by 0.5 eV on average, and was about as often too wide as too narrow.", "r²SCAN+U can choose the wrong magnetic order, or give one to a crystal that really has none."], "caution": "Some of these results are doubtful; see the notes after them.", "values": {"refractive_index_at_long_wavelengths": 3.05, "electronic_permittivity": 9.32, "refractive_index_at_589_nm": 3.38, "refractive_index_at_589_nm_by_polarisation": {"across c": 2.83, "along c": 4.31}, "birefringence_at_long_wavelengths": 0.174, "birefringence_at_589_nm": 1.481, "abbe_number": null, "onset_of_direct_absorption_at_1_per_μm_eV": 1.32, "onset_above_band_gap_eV": 0.32, "onset_of_direct_absorption_at_10_per_μm_eV": 1.53, "direct_absorption_at_589_nm_per_μm": 54, "efficiency_of_an_ideal_solar_cell_0.5_μm_thick_by_direct_absorption_percent": 23.4}, "structure": {"cell": {"a": 6.758, "c": 6.168}, "sites": [["Bi", "4a", 0, 0, 0], ["Ni", "4a", 0, 0, 0.4934], ["O", "8b", 0, 0.3098, 0.5158], ["O", "8b", 0, 0.3132, 0.9797]], "relaxed_in": "r²SCAN+U (U = 2.4 eV on Ni)", "starting_structure": "a calculated one from the Alexandria database"}, "ground_state": {"method": "r²SCAN+U", "program": "dft", "energy_above_hull_meV_per_atom": 97, "magnetic_order": "ferromagnetic"}, "notes_on_the_results": {"notes": ["Every transition is moved up by 0.70 eV, which makes the least direct gap 1.00 eV, as in HSE06. That is also its band gap.", "The transition across r²SCAN+U's least direct gap, at Γ, is forbidden or nearly so: its Kane energy 2|p|²/m is under 0.01 eV. The first transition at that point whose mean Kane energy is 1 eV or more lies 1.21 eV higher.", "Direct absorption that is under 1 per μm, but can still matter in a thick piece, begins at the least direct gap of 1.00 eV.", "Some polarisation reaches 1 per μm at 1.32 eV, and at 1.42 eV all of them do, a spread of 0.10 eV. By axis, it is first reached at 1.32 eV across c and 1.42 eV along c.", "Up to 8 eV, the mean ε₂, smoothed, has peaks of 13 at 2.1 eV and 5.9 at 4.5 eV.", "Light of 589 nm lies above the direct gap, so the index there is the real part of a complex one, which we haven't tested and which can change fast with the wavelength. The mean index doesn't rise from 656 nm to 486, where it is 3.87 and 2.39, so it has no Abbe number.", "Sunlight (AM1.5G) offers 48.1 mA/cm² above the band gap of 1.00 eV, of which a film 500 nm thick on a mirror, with no reflection at its front, absorbs 36.1. With only the radiative loss of a perfect absorber with that gap, a film's efficiency would be 23.4%. That is as uncertain as the absorption near the edge.", "The shift exceeds the gap that it corrects, so the strength of the absorption near the edge is uncertain. Where that absorption is strong, the index is uncertain too, even at long wavelengths. In a magnet one shift for all transitions is crude, and those within an ion's own shell, which colour many such crystals, are missing. If p, d or f levels of Bi form a band edge, spin–orbit coupling mixes them, which can brighten a weak or forbidden transition, though not one that parity forbids, and can shrink the spread between polarisations."]}, "run_times": {"this_property": ["HSE06 single point with band energies (12 atoms, 45 k-points, bands at 5 k-points, spin-polarised): 45 s on 16 vCPUs (AMD EPYC).", "r²SCAN+U single point with independent-particle optics, 2 runs (12 atoms, 256 k-points, spin-polarised): 68 s (1 k-point for the optics, 25 empty bands) and 8.7 min (43 empty bands) on 4 vCPUs (AMD EPYC).", "Together these used 51 vCPU-minutes."]}}